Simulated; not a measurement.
{"formula": "BaMg8Al4", "space_group": "I4/mmm", "property": "Bader charges", "method": {"name": "r²SCAN, with Bader's analysis of the density", "program": "our DFT code", "known_error": "In our tests on over 100 crystals, our DFT code's and VASP's mean charges of an element differed by 0.01 e in the median, and by about 0.3 e at most, in perchlorates, where our DFT code's match a calculation with all the electrons."}, "notes": ["A Bader charge is not an oxidation state: in a salt it's usually smaller, and in an alloy it also counts how the atoms share the space.", "Our own script averages the atoms' charges, and gives any maximum of the density on a bond between two like atoms of a non-metal or metalloid to those atoms.", "Electrons between the atoms, as in an electride, count as an atom's unless the density has a maximum there."], "caution": "Some of these results are doubtful; see the notes after them.", "values": {"mean_charges_e": {"Ba": 0.96, "Mg": null, "Al": -2.39}, "mean_basin_volumes_Å3": {"Ba": 29.1, "Mg": 10.5, "Al": 42.1}, "electrons_outside_the_atoms_per_formula_unit": null}, "structure": {"cell": {"a": 10.077, "c": 5.735}, "sites": [["Ba", "2a", 0, 0, 0], ["Mg", "8i", 0.3532, 0, 0], ["Mg", "8j", 0.2781, 0.5, 0], ["Al", "8f", 0.25, 0.25, 0.25]], "relaxed_in": "r²SCAN", "starting_structure": "a calculated one from the Alexandria database"}, "ground_state": {"method": "r²SCAN", "program": "our DFT code", "energy_above_hull_meV_per_atom": 15, "magnetic_order": "none"}, "notes_on_the_results": {"notes": ["The density has maxima away from the nuclei, whose 0.88 electrons per formula unit belong to no atom.", "Some are so faint that a small change of the density could remove them. Mg has +1.18 e with them and about +1.07 without, so its charge is not settled.", "The basins leave out 3% of the cell, where the density is under 0.001 electrons per bohr³ or belongs to no atom."]}, "run_times": {"this_property": ["Our DFT code, r²SCAN single point with Bader charges (13 atoms, 320 k-points): 27 s on 4 vCPUs (AMD EPYC)."]}}